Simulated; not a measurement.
{"formula": "Sr2CoO3Cl", "space_group": "P2_1/m", "property": "lattice thermal conductivity", "of": {"temperature_K": 300}, "method": {"name": "harmonic phonons by finite displacements in r²SCAN+U", "program": "Our DFT code for the forces and phonopy 4.13 for the interpolation, with our own scripts for the force constants and sums", "known_error": "In our tests of r²SCAN, 11 of 136 crystals with a measured structure had an imaginary mode, and in 7 crystals whose lowest mode was at 20i to 73i cm⁻¹, VASP's lay within 9 cm⁻¹ of it."}, "notes": ["Its magnetic state has less symmetry than its space group, as has any distortion that comes with it, which can split modes, and where it makes two kinds of one named point, the softer is listed.", "Wavevectors q are in the reciprocal axes of the conventional cell.", "The remaining notes are on the crystal's structure and ground state.", "A real form can lie above another if it is made at high pressure or temperature. DFT can also misrank two forms, as r²SCAN puts rutile above anatase, and hcp Co above bcc.", "In our tests on oxides, the gap in r²SCAN with a U missed measured ones by 0.5 eV on average, and was about as often too wide as too narrow.", "r²SCAN+U can choose the wrong magnetic order, or give one to a crystal that really has none.", "With a U, an order of the d orbitals can distort a crystal far more than it really does."], "caution": "Some of these results are doubtful; see the notes after them.", "structure": {"cell": {"a": 3.866, "b": 3.973, "c": 14.305, "beta": 90.62}, "sites": [["Sr", "2e", 0.2423, 0.25, 0.342], ["Sr", "2e", 0.2432, 0.25, 0.0987], ["Co", "2e", 0.2637, 0.25, 0.797], ["O", "2e", 0.2387, 0.25, 0.9258], ["O", "2e", 0.7365, 0.25, 0.2252], ["O", "2e", 0.7548, 0.25, 0.7702], ["Cl", "2e", 0.2532, 0.25, 0.5771]], "relaxed_in": "r²SCAN+U (U = 2.3 eV on Co)", "starting_structure": "a measured one from the Crystallography Open Database"}, "values": {"conductivity_W_per_m_K": null}, "ground_state": {"method": "r²SCAN+U", "program": "our DFT code", "energy_above_hull_meV_per_atom": 7, "magnetic_order": "antiferromagnetic"}, "notes_on_the_results": {"notes": ["No conductivity was calculated, since the Boltzmann equation needs every phonon to be real.", "There are imaginary modes at 4 of the 8 wavevectors that were calculated. The lowest calculated mode is 233i cm⁻¹ at q = (1/2, 1/2, 1/2). It has 52% of its kinetic energy on O and 44% on Co. O moves furthest. So the crystal would distort at 0 K, unless zero-point motion prevents it. Heat can make such a structure stable, which harmonic phonons can't show.", "Its d or f orbitals are ordered, and how its modes split depends on which of their states the search found.", "The remaining notes are on the crystal's structure and ground state.", "The crystal's relaxation began in space group P4/nmm with 14 atoms in the primitive cell, and didn't keep that symmetry.", "The crystal lies 7 meV per atom above another structure of this formula, one from our own calculations in space group Ibca."]}, "run_times": {"this_property": ["Our DFT code, r²SCAN+U single point, 190 runs (spin-polarised): from 26 s (28 atoms, 64 k-points) to 2.2 min (56 atoms, 32 k-points) on 16 vCPUs, summing to 3.6 h.", "Our DFT code, PBEsol+U single point, 2 runs (28 atoms, 24 k-points, spin-polarised): 11 to 13 s each on 16 vCPUs (AMD EPYC).", "Our DFT code, PBEsol+U search for the lowest filling of the orbitals (28 atoms, 9 k-points, spin-polarised, light settings): 1.8 min on 4 vCPUs (AMD EPYC).", "Our DFT code, PBEsol+U relaxation, 2 runs (28 atoms, spin-polarised): 35 s (100 k-points, 2 steps) and 42 s (24 k-points, 15 steps) on 16 vCPUs (AMD EPYC).", "Our DFT code, PBEsol+U single point with band energies, 3 runs (28 atoms, 100 k-points, spin-polarised): from 23 s (bands at 19 k-points) to 46 s (bands at 75 k-points) on 16 vCPUs (AMD EPYC), summing to 1.8 min.", "Our DFT code, PBEsol+U DFPT permittivity and Born charges with their ground state (28 atoms, 60 k-points, 240-point k-mesh for the field's response in a reduced basis, spin-polarised): 8.2 min on 32 vCPUs (AMD EPYC).", "phonopy, phonon spectrum and thermal properties from given force constants (14 atoms): 6 s on 4 vCPUs (AMD EPYC).", "phonopy, phonon density of states from given force constants (14 atoms): 3 s on 4 vCPUs (AMD EPYC).", "Together these used 63 vCPU-hours."]}}